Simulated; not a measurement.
{"formula": "C16H10CoN12", "space_group": "C2/m", "property": "band gap and magnetic moments under pressure", "method": {"name": "r²SCAN+rVV10, from cells of slightly less and more volume with the shape and atoms relaxed, at 0 K", "program": "dft", "known_error": "In our tests of r²SCAN on nine mostly stiff crystals without moments, the gap's dE/d ln V was on average 1.0 eV from the measured one and its dE/dP 7 meV per GPa, though a soft crystal's error per GPa can be many times that, and those tests say nothing of a magnet's slopes."}, "notes": ["The remaining notes are on the crystal's structure and ground state.", "Without a U, the gap in r²SCAN+rVV10 of a compound with moments on an open d shell can be several times too narrow.", "r²SCAN+rVV10 can choose the wrong magnetic order, or give one to a crystal that really has none."], "caution": "Some of these results are doubtful; see the notes after them.", "values": {"gap_slope_with_pressure_meV_per_GPa": null, "gap_slope_with_log_volume_eV": null, "least_direct_gap_slope_with_log_volume_eV": null, "log_moment_slope_with_log_volume": null, "hydrostatic_bulk_modulus_GPa": null}, "structure": {"cell": {"a": 16.987, "b": 7.157, "c": 7.893, "beta": 114.91}, "sites": [["Co", "2a", 0, 0, 0], ["C", "4i", 0.1243, 0, 0.5132], ["C", "4i", 0.1651, 0, 0.3919], ["C", "4i", 0.1774, 0, 0.7021], ["C", "4i", 0.256, 0, 0.4617], ["C", "4i", 0.2687, 0, 0.7702], ["C", "4i", 0.3102, 0, 0.6527], ["C", "8j", 0.0458, 0.345, 0.8012], ["N", "4i", 0.1326, 0, 0.2006], ["N", "4i", 0.1968, 0, 0.1513], ["N", "4i", 0.2708, 0, 0.3054], ["N", "4i", 0.4315, 0, 0.2531], ["N", "8j", 0.0274, 0.2027, 0.8461], ["H", "4i", 0.0543, 0, 0.4592], ["H", "4i", 0.1494, 0, 0.8025], ["H", "4i", 0.3068, 0, 0.92], ["H", "4i", 0.3285, 0, 0.2929], ["H", "4i", 0.3802, 0, 0.7055]], "relaxed_in": "r²SCAN+rVV10", "starting_structure": "a measured one from the Crystallography Open Database"}, "ground_state": {"method": "r²SCAN+rVV10", "program": "dft", "energy_above_hull_meV_per_atom": 283, "band_gap_eV": 1.53, "magnetic_order": "antiferromagnetic"}, "notes_on_the_results": {"notes": ["Under pressure the cell has a strain that costs next to nothing, so no slope is given.", "Its elastic constants didn't settle whether the structure is mechanically stable, and these results are for it with its symmetry kept.", "The remaining notes are on the crystal's structure and ground state.", "Its volume ends 5% smaller than in the measured structure from which it began. The calculation leaves out thermal and zero-point expansion.", "The spins lie 7.2 Å or more apart and hardly couple, so they would be paramagnetic at all but the lowest temperatures."]}, "run_times": {"this_property": ["r²SCAN+rVV10 relaxation in a fixed cell, 7 runs (78 atoms, 48 k-points, spin-polarised): from 98 s (2 steps) to 7.0 min (17 steps) on 16 vCPUs (AMD EPYC), summing to 38 min."]}}